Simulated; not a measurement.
{"material": "amorphous SiO₂/largely crystalline HfO₂ with an oxide layer of 75% Pa and 25% Ga", "family": "dipole layers between amorphous silica and largely crystalline hafnia", "design": {"dopant": "Pa", "codopant": "Ga", "share": 25}, "added_cations_1e14_per_cm2": {"Ga": 1.81, "Pa": 5.44}, "method": "Learned potentials made this structure. NEP89 quenched the two films, and PET-MAD relaxed them, and then, with every mass set to 25 u, melted the middle of the stack at 5000 K, held it at 3200 K for 4.5 ps, cooled it to 1400 K in 9 ps and then to 100 K, and relaxed it. r²SCAN at 500 eV (PAW, Γ point, dipole correction) then relaxed it for up to 12 steps, towards 0.12 eV/Å. Atoms tagged 0 stayed where the potentials put them, and those tagged 2 moved as one body. The undoped stacks' and crystalline oxides' values were calculated beforehand in the DFT code, with the same PAW files. A threshold shift is the vacuum step of a blank, which is the same stack with a layer of HfO₂, less this stack's.", "check_against_measurements": "This method missed its check: for six elements, differences between mean shifts were 0.32 V off, where 0.25 was allowed and predicting no change gives 0.44. That supports a large change's direction, and not its size. The other quantities are unchecked. No measured shift was compared for Ga. No measured shift was compared for Pa.", "limits": "There is no silicon channel, gate metal or fixed charge, and the layer was put at the interface by hand. The potentials have no explicit long-range electrostatics. PET-MAD's energies favour large dipoles more than r²SCAN's do, so it probably exaggerates differences between layers. The slab's free faces can set its gap. The melt's height is fixed by an assumed volume for each oxide, which the added thickness mostly repeats.", "note": "This is one small glass. Its step scatters from glass to glass by 0.6 to 1.2 V, depending on the layer, so only the mean of many is a prediction. A state's shares are as the DFT code divides it among the atoms, and another division would give other shares.", "zero_of_the_shifts": "The blank only adds HfO₂ to HfO₂, which should shift nothing, yet its vacuum step lies 0.26 ± 0.05 V from that of the stack with no layer, for an unknown cause. So the zero of these shifts is unsure by about that much, and those from the blank were mostly more negative than the measured ones. This layer's mean shift is negative from the blank and positive from the stack with no layer, so the calculation doesn't show which way it moves a threshold.", "threshold_shift_of_all_cells_V": {"mean": -0.136, "standard_error": 0.065, "cells": 128, "mean_from_the_stack_with_no_layer": 0.129}, "r2SCAN": {"vacuum_step_hafnia_less_silica_eV": -1.742, "slab_gap_eV": 3.073, "highest_filled_state_shares": {"O": 0.9, "Si": 0.0, "Hf": 0.02, "Ga": 0.0, "Pa": 0.07}, "lowest_empty_state_shares": {"O": 0.11, "Si": 0.0, "Hf": 0.01, "Ga": 0.0, "Pa": 0.88}, "threshold_shift_V": -0.644, "largest_force_left_eV_per_angstrom": 0.103, "dopants": {"Ga": {"effective_coordination_number": 4.41, "oxygen_bond_angstrom": 1.881, "share_of_its_oxygens_on_Si": 0.12, "share_of_its_oxygens_on_Hf": 0.62}, "Pa": {"effective_coordination_number": 5.38, "oxygen_bond_angstrom": 2.17, "share_of_its_oxygens_on_Si": 0.31, "share_of_its_oxygens_on_Hf": 0.55}}, "Si_O_Si_bridges": 42, "oxygens_on_one_Si": 12, "O_O_bonds": 0}, "structure_from_the_learned_potentials": {"cell_angstrom": [10.5, 10.5, 30.0], "elements": "O Si Si Si O O O Si O O O Si Si O Si O Si Si Si O Si O O Si O O O Si Si O O O O O Si O O Si O O Si O O O O Si O O Si O O O O Si O Si O O O Si Si O O Si O O O O O O O O Hf O O Hf O O O O Hf O O Hf Hf O Hf O O O Hf O Hf O O O O O Hf O Hf O O O Hf O O Hf O O Hf Hf O O Hf O O O O Hf Hf O O O O Hf O Hf O O Hf O O O Hf O O O Hf O Hf O O Hf Ga Pa Ga O O O O O O O O O O O O O O Pa O O Pa Pa O O Pa Pa", "tags": "11100011111001000110111001011001110001011000001100101011000001110010000121212211121221122211111221212111221211112122221122111122221211222222112111111111111111111111111111", "positions_angstrom": [[4.883, 2.492, 12.462], [6.496, 5.805, 12.009], [6.361, 7.411, 9.45], [1.159, 3.825, 6.258], [6.919, 7.622, 6.274], [6.469, 1.469, 6.496], [10.166, 3.972, 10.102], [9.462, 2.673, 10.802], [6.73, 9.527, 13.562], [7.895, 0.034, 11.463], [0.607, 2.534, 14.448], [8.874, 3.632, 6.584], [10.361, 4.846, 8.759], [0.823, 5.898, 12.856], [3.841, 4.795, 6.062], [1.033, 4.197, 7.845], [7.846, 0.888, 7.173], [7.285, 0.98, 10.264], [4.666, 9.932, 10.216], [4.77, 3.497, 5.663], [6.465, 8.061, 14.201], [10.049, 1.235, 10.284], [9.768, 3.269, 18.823], [8.081, 8.376, 7.158], [1.217, 0.791, 8.495], [9.667, 2.917, 12.381], [1.856, 8.238, 7.676], [1.418, 7.264, 13.508], [0.47, 0.024, 9.7], [8.982, 2.022, 6.877], [10.392, 9.069, 9.128], [6.758, 7.005, 13.021], [5.455, 8.511, 10.215], [1.896, 0.026, 13.481], [2.26, 1.358, 7.393], [3.602, 4.779, 7.661], [3.718, 9.927, 8.886], [7.834, 0.107, 13.097], [2.317, 4.683, 5.47], [7.838, 2.495, 10.545], [4.19, 3.814, 11.803], [7.567, 8.204, 8.717], [1.594, 2.268, 6.244], [10.159, 4.002, 5.632], [4.715, 6.122, 5.741], [6.066, 3.047, 6.546], [6.834, 6.304, 10.509], [5.682, 0.702, 10.217], [0.318, 7.854, 8.152], [0.245, 6.421, 8.925], [1.376, 10.059, 10.932], [8.157, 9.908, 6.617], [8.627, 2.991, 15.824], [4.162, 3.597, 8.604], [7.056, 3.381, 18.898], [2.351, 9.724, 12.159], [7.372, 3.883, 6.022], [3.384, 2.216, 8.205], [7.768, 0.681, 8.759], [3.17, 9.232, 7.509], [5.41, 7.195, 6.75], [4.073, 3.783, 10.188], [9.392, 5.521, 15.006], [5.582, 2.018, 13.849], [5.585, 6.609, 8.266], [2.811, 0.039, 6.616], [3.835, 10.054, 11.593], [9.612, 7.793, 7.031], [8.996, 4.578, 7.907], [4.389, 8.449, 6.819], [5.712, 3.369, 8.118], [2.301, 6.56, 14.762], [4.114, 10.495, 24.101], [10.356, 9.246, 16.449], [5.587, 10.496, 22.716], [3.019, 0.009, 20.364], [2.822, 8.753, 24.474], [8.107, 6.994, 22.522], [6.939, 1.758, 20.902], [6.946, 8.8, 20.91], [9.45, 7.56, 15.568], [8.11, 3.495, 22.523], [9.458, 8.52, 20.263], [4.115, 3.496, 24.104], [6.699, 5.248, 23.008], [1.667, 8.71, 20.818], [6.011, 5.313, 18.759], [5.582, 6.997, 22.714], [0.016, 1.745, 24.524], [0.015, 8.747, 24.527], [4.236, 0.209, 16.553], [4.618, 3.909, 19.434], [8.224, 6.936, 20.454], [4.304, 0.133, 18.684], [2.143, 5.271, 20.765], [2.861, 10.496, 22.516], [5.262, 8.744, 24.529], [4.982, 7.746, 14.742], [9.366, 3.495, 24.105], [2.066, 7.399, 18.442], [1.448, 5.25, 23.002], [4.194, 8.839, 20.571], [6.797, 0.069, 18.993], [9.281, 5.345, 20.048], [1.452, 1.748, 23.001], [0.331, 6.999, 22.711], [7.444, 5.24, 17.225], [6.702, 1.746, 23.009], [7.572, 7.915, 15.368], [1.624, 1.711, 20.859], [5.672, 8.791, 19.184], [8.257, 10.48, 20.389], [5.586, 3.497, 22.717], [6.823, 5.267, 20.824], [1.451, 8.748, 23.0], [0.336, 10.497, 22.711], [0.013, 5.247, 24.527], [5.26, 5.247, 24.53], [5.187, 8.804, 17.171], [2.938, 3.408, 20.356], [9.364, 6.996, 24.104], [8.113, 10.49, 22.524], [4.932, 0.884, 14.763], [5.05, 2.12, 17.224], [5.952, 3.391, 14.699], [5.62, 1.869, 19.242], [2.859, 3.498, 22.52], [9.369, 10.494, 24.103], [8.073, 5.248, 24.478], [8.076, 1.748, 24.479], [0.329, 1.59, 19.14], [2.819, 5.252, 24.473], [2.32, 8.133, 12.506], [4.549, 6.806, 19.13], [6.7, 8.746, 23.007], [2.855, 7.005, 22.518], [0.334, 3.498, 22.712], [2.823, 1.749, 24.473], [4.112, 6.998, 24.102], [5.263, 1.746, 24.53], [2.924, 7.127, 20.327], [7.126, 1.585, 13.414], [8.073, 8.745, 24.48], [8.381, 3.482, 20.4], [1.839, 2.782, 16.811], [8.408, 3.634, 13.998], [4.863, 3.646, 16.186], [7.022, 7.202, 18.88], [9.204, 0.124, 13.936], [0.241, 1.581, 16.957], [4.166, 1.711, 20.652], [7.551, 4.654, 12.427], [9.436, 1.678, 20.677], [5.016, 5.172, 12.145], [9.556, 10.493, 18.777], [2.037, 2.858, 18.635], [2.739, 3.889, 12.485], [0.827, 4.376, 16.516], [2.534, 1.128, 16.178], [1.646, 10.445, 18.854], [3.114, 3.642, 15.553], [0.607, 0.429, 15.152], [9.846, 6.942, 17.464], [0.205, 8.122, 14.113], [9.35, 4.668, 17.238], [1.56, 4.374, 14.164], [4.834, 5.347, 16.926], [2.854, 9.095, 16.147], [3.768, 7.315, 16.447], [0.356, 8.725, 18.561]]}, "structure_after_r2SCAN": {"cell_angstrom": [10.5, 10.5, 30.0], "elements": "O Si Si Si O O O Si O O O Si Si O Si O Si Si Si O Si O O Si O O O Si Si O O O O O Si O O Si O O Si O O O O Si O O Si O O O O Si O Si O O O Si Si O O Si O O O O O O O O Hf O O Hf O O O O Hf O O Hf Hf O Hf O O O Hf O Hf O O O O O Hf O Hf O O O Hf O O Hf O O Hf Hf O O Hf O O O O Hf Hf O O O O Hf O Hf O O Hf O O O Hf O O O Hf O Hf O O Hf Ga Pa Ga O O O O O O O O O O O O O O Pa O O Pa Pa O O Pa Pa", "tags": "11100011111001000110111001011001110001011000001100101011000001110010000121212211121221122211111221212111221211112122221122111122221211222222112111111111111111111111111111", "positions_angstrom": [[4.882, 2.517, 12.393], [6.506, 5.857, 11.977], [6.358, 7.422, 9.438], [1.159, 3.825, 6.258], [6.919, 7.622, 6.274], [6.469, 1.469, 6.496], [10.164, 3.977, 10.108], [9.441, 2.682, 10.79], [6.68, 9.61, 13.54], [7.884, 0.066, 11.441], [0.602, 2.591, 14.426], [8.874, 3.632, 6.584], [10.361, 4.846, 8.759], [0.853, 5.964, 12.785], [3.841, 4.795, 6.062], [1.033, 4.197, 7.845], [7.846, 0.888, 7.173], [7.268, 1.007, 10.241], [4.674, 9.945, 10.2], [4.77, 3.497, 5.663], [6.415, 8.128, 14.142], [10.04, 1.249, 10.282], [9.687, 3.287, 18.735], [8.081, 8.376, 7.158], [1.217, 0.791, 8.495], [9.609, 2.923, 12.382], [1.856, 8.238, 7.676], [1.42, 7.329, 13.446], [0.459, 0.032, 9.691], [8.982, 2.022, 6.877], [10.392, 9.069, 9.128], [6.703, 7.118, 12.928], [5.461, 8.522, 10.214], [1.912, 0.094, 13.45], [2.26, 1.358, 7.393], [3.602, 4.779, 7.661], [3.718, 9.927, 8.886], [7.811, 0.154, 13.063], [2.317, 4.683, 5.47], [7.819, 2.522, 10.518], [4.185, 3.861, 11.783], [7.567, 8.204, 8.717], [1.594, 2.268, 6.244], [10.159, 4.002, 5.632], [4.715, 6.122, 5.741], [6.066, 3.047, 6.546], [6.853, 6.303, 10.475], [5.674, 0.726, 10.19], [0.318, 7.854, 8.152], [0.245, 6.421, 8.925], [1.369, 10.083, 10.925], [8.157, 9.908, 6.617], [8.596, 3.139, 15.836], [4.162, 3.597, 8.604], [6.965, 3.428, 18.788], [2.371, 9.779, 12.132], [7.372, 3.883, 6.022], [3.384, 2.216, 8.205], [7.768, 0.681, 8.759], [3.17, 9.232, 7.509], [5.41, 7.195, 6.75], [4.041, 3.819, 10.179], [9.411, 5.56, 14.95], [5.57, 2.056, 13.781], [5.585, 6.609, 8.266], [2.811, 0.039, 6.616], [3.852, 10.104, 11.579], [9.612, 7.793, 7.031], [8.996, 4.578, 7.907], [4.389, 8.449, 6.819], [5.712, 3.369, 8.118], [2.25, 6.63, 14.732], [4.019, 10.542, 23.978], [10.295, 9.315, 16.372], [5.492, 10.543, 22.593], [2.937, 0.075, 20.25], [2.727, 8.799, 24.35], [8.012, 7.041, 22.399], [6.857, 1.808, 20.775], [6.851, 8.85, 20.793], [9.435, 7.618, 15.458], [8.015, 3.542, 22.4], [9.352, 8.547, 20.126], [4.019, 3.542, 23.981], [6.604, 5.295, 22.884], [1.553, 8.732, 20.659], [5.953, 5.365, 18.623], [5.487, 7.043, 22.591], [-0.08, 1.792, 24.401], [-0.08, 8.794, 24.403], [4.176, 0.271, 16.459], [4.532, 3.969, 19.31], [8.106, 6.986, 20.334], [4.235, 0.204, 18.591], [2.052, 5.325, 20.634], [2.766, 10.543, 22.392], [5.167, 8.791, 24.406], [4.944, 7.792, 14.703], [9.271, 3.542, 23.981], [2.029, 7.475, 18.314], [1.353, 5.297, 22.879], [4.098, 8.893, 20.463], [6.73, 0.117, 18.87], [9.143, 5.413, 19.758], [1.357, 1.794, 22.878], [0.235, 7.046, 22.588], [7.45, 5.336, 17.176], [6.607, 1.792, 22.886], [7.556, 7.954, 15.275], [1.542, 1.759, 20.738], [5.586, 8.86, 19.091], [8.179, 10.524, 20.269], [5.491, 3.543, 22.594], [6.754, 5.317, 20.711], [1.356, 8.795, 22.876], [0.24, 10.544, 22.587], [-0.082, 5.294, 24.404], [5.165, 5.294, 24.407], [5.101, 8.865, 17.075], [2.865, 3.466, 20.243], [9.269, 7.043, 23.98], [8.017, 10.536, 22.4], [4.904, 0.928, 14.683], [4.981, 2.182, 17.116], [5.936, 3.434, 14.622], [5.531, 1.926, 19.138], [2.764, 3.545, 22.397], [9.274, 10.54, 23.98], [7.978, 5.295, 24.354], [7.98, 1.795, 24.355], [0.256, 1.628, 19.028], [2.724, 5.299, 24.35], [2.364, 8.185, 12.479], [4.466, 6.86, 18.986], [6.605, 8.793, 22.884], [2.76, 7.052, 22.394], [0.239, 3.545, 22.588], [2.728, 1.796, 24.349], [4.016, 7.045, 23.979], [5.168, 1.792, 24.406], [2.856, 7.172, 20.195], [7.125, 1.64, 13.387], [7.978, 8.792, 24.357], [8.282, 3.503, 20.278], [1.802, 2.841, 16.705], [8.382, 3.672, 13.992], [4.82, 3.706, 16.082], [6.911, 7.275, 18.775], [9.189, 0.168, 13.895], [0.225, 1.613, 16.862], [4.087, 1.769, 20.555], [7.594, 4.762, 12.455], [9.349, 1.715, 20.576], [5.041, 5.198, 12.126], [9.511, 10.529, 18.699], [1.985, 2.889, 18.528], [2.76, 3.962, 12.516], [0.826, 4.449, 16.444], [2.503, 1.21, 16.073], [1.584, 10.479, 18.73], [3.079, 3.734, 15.457], [0.584, 0.463, 15.08], [9.832, 7.015, 17.353], [0.202, 8.209, 14.022], [9.36, 4.782, 17.245], [1.504, 4.438, 14.121], [4.816, 5.41, 16.803], [2.793, 9.161, 16.041], [3.7, 7.383, 16.395], [0.29, 8.77, 18.485]]}, "run_times": ["melt and quench of 2 cells with the learned potential PET-MAD, 64 runs (170 atoms): 2,707 to 6,638 s each on 4 vCPUs (AMD EPYC, Intel Xeon).", "r²SCAN relaxation, 128 runs (170 atoms): 291 to 1,567 s each on 16 vCPUs (AMD EPYC, Intel Xeon).", "HSE06 single point, 4 runs (170 atoms): 476 to 1,054 s each on 16 vCPUs (AMD EPYC, Intel Xeon)."]}